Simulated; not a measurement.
{"material": "amorphous Si₀.₇Ba₀.₃O₁.₀₃N₀.₄₄ on monolayer MoSe₂", "family": "amorphous insulators on monolayer channels", "design": {"channel": "MoSe2", "host": "Si", "guest": "Ba", "share": 0.3, "nitrogen": 0.3}, "what": "one periodic stack of amorphous Si₀.₇Ba₀.₃O₁.₀₃N₀.₄₄ and monolayer MoSe₂, with two interfaces", "formula": "Ba16Mo12H8N24O58Se24Si37", "method": "A stack is periodic, with one perfect trigonal prismatic sheet of 12 formula units between the two faces of a film of the insulator. The film was melted and quenched alone by the learned potential PET-MAD, with every mass set to 25 u, and four hydrogens on each face, which extra anions balance (two H₂O in an oxide). Restraints kept it within 21 Å, the anions apart, and each hydrogen on an anion near its face. That potential, with D3's dispersion, laid the sheet on the film and set the stack's height. Then r²SCAN+rVV10 relaxed its atoms for up to about eight steps at Γ, and r²SCAN at one other k-point lined up the sheet and the film's middle by the potentials at their atoms. The insulator's edges are medians over 6 cells of the glass alone, which PET-MAD quenched and r²SCAN relaxed. They are from PBE0 with 1/ε∞ of exact exchange, in one snapshot of PET-MAD's zero-point and 300 K vibrations. The sheet is cut from the 2H crystal, as r²SCAN+rVV10 relaxes that. Its edges are the free sheet's in HSE06, each moved as spin–orbit coupling moves r²SCAN's. The code is our DFT code, but for the crystal, the spin–orbit shifts and the glass's ε∞, which are VASP's.", "check_against_measurements": {"summary": "This method failed its check, against 20 barriers for holes by photoemission on MoS₂ and WS₂ of one or more layers. A change of insulator was 1.31 eV off (root mean square), where 0.5 was allowed and predicting no change gives 1.28. The values were 1.0 eV off, and the worst, one each of TiO₂ and ZnO, 2.5 eV. Three changes of channel on silica were 0.95 eV off, against 0.57. Six conduction edges by internal photoemission were from 0.4 eV too low to 1.4 eV too high. These figures are from before hydrogen was tethered to the anions in the melt. The channel's gap, which the barrier for electrons subtracts, is unchecked, as are the density, the permittivity and the bonds.", "properties": {}}, "caveats": ["The barriers rest on the dipoles of the film's faces, which the potential and the assumed amount of hydrogen set, and the standard errors leave that out. The potential feels no long-range field, and nothing keeps a film unpolarised. So a stack's barriers are for the film's middle, between faces whose own can differ by 2 eV. An insulator that is grown on a sheet may meet it quite differently, and its screening of the sheet's gap isn't included.", "A stack has a gap if r²SCAN gives it over 0.3 eV at its one k-point. The others are averaged in, and the mean is unsound if they are the majority.", "By our own rule, a cell is partly crystallised if its cations' strongest Bragg peak is over half a perfect crystal's. Glassy ones have 0.15 to 0.4 of it, and some lie between.", "The hybrid's gaps of these glasses can miss those of real films by about 2 eV either way. Silica's is 9.9 eV against a measured 8.9 (Afanas'ev and Stesmans, 2000).", "The quick quench leaves defects in some films, such as molecules of water, or silicon with under four anions."], "this_stack": {"electron_barrier_ev": 2.863, "hole_barrier_ev": 0.853, "r2scan_gap_at_one_k_point_ev": 0.358}, "mean_of_all_stacks": {"electron_barrier_ev": 2.381, "hole_barrier_ev": 1.336, "percent_with_a_gap": 68.75}, "partly_crystallised": false, "strongest_bragg_peak_of_the_cations": 0.161, "closest_pair_across_without_hydrogen": {"atoms": "Se–O", "angstrom": 2.92}, "hydrogens_on_no_anion": 0, "oxygens_with_two_or_more_hydrogens": 0, "silicons_with_under_four_anions": 1, "quench_ps": 14.7, "structure_from_learned_potential": {"lattice_angstrom": [[11.46, 0.0, 0.0], [-5.73, 9.924, 0.0], [0.0, 0.0, 28.623]], "sites_fractional": [["Mo", 0.1499, 0.6521, 0.0658], ["Se", 0.8172, 0.3161, 0.0101], ["Se", 0.8176, 0.3208, 0.1237], ["Mo", 0.317, 0.9871, 0.0655], ["Se", 0.9836, 0.6528, 0.0082], ["Se", 0.9826, 0.6529, 0.1228], ["Mo", 0.1492, 0.1537, 0.0653], ["Se", 0.8152, 0.8204, 0.0079], ["Se", 0.8185, 0.8208, 0.1241], ["Mo", 0.316, 0.4873, 0.0664], ["Se", 0.9831, 0.1538, 0.0076], ["Se", 0.9842, 0.153, 0.124], ["Mo", 0.4829, 0.8199, 0.0664], ["Se", 0.1501, 0.486, 0.0077], ["Se", 0.1499, 0.4875, 0.1245], ["Mo", 0.482, 0.3184, 0.0665], ["Se", 0.1499, 0.9871, 0.0075], ["Se", 0.1487, 0.9866, 0.1219], ["Mo", 0.6502, 0.6558, 0.0667], ["Se", 0.3171, 0.3213, 0.008], ["Se", 0.315, 0.3192, 0.1237], ["Mo", 0.8181, 0.987, 0.066], ["Se", 0.4833, 0.6542, 0.0088], ["Se", 0.4826, 0.6537, 0.1245], ["Mo", 0.6484, 0.152, 0.0666], ["Se", 0.3173, 0.8196, 0.0081], ["Se", 0.3147, 0.8199, 0.1238], ["Mo", 0.8161, 0.4861, 0.0661], ["Se", 0.4843, 0.1542, 0.008], ["Se", 0.482, 0.1522, 0.1243], ["Mo", 0.9819, 0.8199, 0.0653], ["Se", 0.6467, 0.487, 0.0099], ["Se", 0.6497, 0.4871, 0.1238], ["Mo", 0.9858, 0.32, 0.0665], ["Se", 0.65, 0.9867, 0.0086], ["Se", 0.6504, 0.9855, 0.1235], ["O", 0.8219, 0.0464, 0.4997], ["N", 0.4446, 0.7269, 0.6301], ["Si", 0.8498, 0.1863, 0.2634], ["O", 0.6246, 0.8225, 0.4768], ["Si", 0.1287, 0.4554, 0.2656], ["O", 0.8711, 0.7505, 0.8973], ["O", 0.3075, 0.9259, 0.7908], ["O", 0.3576, 0.6578, 0.5345], ["O", 0.5873, 0.6759, 0.5655], ["Si", 0.8723, 0.4836, 0.7968], ["O", 0.7347, 0.1434, 0.2224], ["N", 0.4691, 0.5677, 0.7022], ["O", 0.0972, 0.5739, 0.5123], ["Ba", 0.5566, 0.8815, 0.3178], ["Si", 0.8437, 0.2911, 0.5787], ["O", 0.5405, 0.1052, 0.3453], ["Ba", 0.4544, 0.6451, 0.4316], ["N", 0.1554, 0.0486, 0.8017], ["O", 0.9958, 0.3077, 0.251], ["Si", 0.1309, 0.918, 0.2497], ["Ba", 0.1009, 0.9367, 0.4889], ["Si", 0.0973, 0.3629, 0.6269], ["O", 0.7119, 0.1364, 0.5761], ["O", 0.5824, 0.2468, 0.2605], ["N", 0.3627, 0.3112, 0.6554], ["O", 0.9927, 0.4748, 0.8281], ["N", 0.8374, 0.8454, 0.3342], ["Si", 0.2653, 0.9609, 0.5888], ["Si", 0.0556, 0.6696, 0.2962], ["Si", 0.247, 0.2929, 0.5125], ["Ba", 0.1477, 0.5189, 0.7503], ["N", 0.2309, 0.4236, 0.4917], ["O", 0.3434, 0.2667, 0.4773], ["N", 0.7379, 0.1234, 0.7902], ["Si", 0.9569, 0.1883, 0.4998], ["O", 0.8514, 0.0464, 0.2745], ["Si", 0.897, 0.1677, 0.7771], ["Si", 0.0051, 0.9656, 0.776], ["N", 0.3003, 0.8899, 0.6359], ["Si", 0.1499, 0.3776, 0.437], ["O", 0.3533, 0.683, 0.3527], ["O", 0.0855, 0.8062, 0.8456], ["O", 0.096, 0.6372, 0.3485], ["Si", 0.2015, 0.5298, 0.5294], ["O", 0.3162, 0.3702, 0.747], ["N", 0.826, 0.2613, 0.8785], ["Si", 0.3745, 0.3046, 0.4207], ["O", 0.145, 0.4412, 0.3231], ["Ba", 0.5576, 0.0436, 0.4951], ["O", 0.0162, 0.9192, 0.7229], ["N", 0.1953, 0.43, 0.673], ["O", 0.1156, 0.3851, 0.8906], ["N", 0.2186, 0.2933, 0.4066], ["O", 0.6376, 0.577, 0.3195], ["O", 0.5586, 0.0899, 0.8544], ["Ba", 0.7868, 0.6718, 0.7208], ["O", 0.5409, 0.8885, 0.5609], ["N", 0.1576, 0.511, 0.4133], ["Si", 0.9866, 0.3434, 0.8594], ["O", 0.8288, 0.8258, 0.5256], ["O", 0.3722, 0.0397, 0.5477], ["Si", 0.9226, 0.7445, 0.8438], ["O", 0.7867, 0.606, 0.3818], ["Si", 0.2128, 0.9516, 0.8257], ["Si", 0.5459, 0.2086, 0.3888], ["N", 0.6312, 0.3446, 0.3508], ["O", 0.3171, 0.3027, 0.5625], ["O", 0.796, 0.6917, 0.607], ["O", 0.2504, 0.2477, 0.3147], ["Ba", 0.4023, 0.3783, 0.2521], ["O", 0.9142, 0.0363, 0.7699], ["Si", 0.3262, 0.4125, 0.6886], ["N", 0.9935, 0.089, 0.3543], ["N", 0.826, 0.5823, 0.8298], ["O", 0.2588, 0.4784, 0.2388], ["O", 0.2681, 0.0482, 0.2287], ["O", 0.1065, 0.2215, 0.6143], ["Si", 0.6422, 0.2394, 0.3116], ["Si", 0.7099, 0.206, 0.8346], ["Si", 0.8482, 0.9452, 0.3853], ["N", 0.586, 0.5005, 0.777], ["Si", 0.478, 0.7275, 0.5726], ["Si", 0.6296, 0.488, 0.3673], ["O", 0.7127, 0.9542, 0.3821], ["O", 0.0544, 0.991, 0.2728], ["Ba", 0.7942, 0.4558, 0.915], ["Si", 0.149, 0.2208, 0.3548], ["N", 0.906, 0.6571, 0.292], ["O", 0.0145, 0.2619, 0.8152], ["Ba", 0.2746, 0.0437, 0.7127], ["N", 0.5103, 0.4508, 0.4074], ["O", 0.0848, 0.5716, 0.2611], ["O", 0.7775, 0.228, 0.3046], ["N", 0.9091, 0.5185, 0.7407], ["Si", 0.7547, 0.7879, 0.5785], ["N", 0.888, 0.908, 0.4371], ["Si", 0.421, 0.8589, 0.651], ["Ba", 0.5876, 0.4418, 0.5877], ["O", 0.088, 0.1665, 0.5125], ["Ba", 0.2611, 0.2996, 0.8491], ["N", 0.5601, 0.4093, 0.8738], ["Ba", 0.9167, 0.4745, 0.4381], ["O", 0.6654, 0.8213, 0.7018], ["Ba", 0.9111, 0.0422, 0.6746], ["Ba", 0.0147, 0.6258, 0.5997], ["O", 0.9908, 0.2628, 0.4486], ["Si", 0.2517, 0.2249, 0.6138], ["N", 0.7655, 0.9268, 0.6021], ["O", 0.9411, 0.2445, 0.7277], ["Si", 0.5137, 0.7255, 0.6852], ["Ba", 0.7556, 0.2812, 0.7067], ["O", 0.1722, 0.8298, 0.2833], ["O", 0.9307, 0.2878, 0.5319], ["N", 0.9341, 0.3234, 0.6277], ["Si", 0.1957, 0.5736, 0.359], ["O", 0.6339, 0.2229, 0.4332], ["O", 0.2973, 0.0379, 0.8738], ["O", 0.0334, 0.8199, 0.2082], ["O", 0.1694, 0.4651, 0.5812], ["O", 0.3917, 0.1767, 0.4017], ["O", 0.1237, 0.8497, 0.5646], ["O", 0.5792, 0.9932, 0.6453], ["Si", 0.9392, 0.9908, 0.3041], ["Si", 0.81, 0.6832, 0.328], ["O", 0.4229, 0.8026, 0.7057], ["O", 0.2215, 0.0704, 0.6132], ["Si", 0.7834, 0.8915, 0.4812], ["Si", 0.6461, 0.4554, 0.8224], ["Ba", 0.5119, 0.8778, 0.7951], ["N", 0.7062, 0.343, 0.8091], ["Si", 0.4571, 0.52, 0.7619], ["O", 0.786, 0.3931, 0.5701], ["O", 0.8932, 0.8298, 0.8049], ["O", 0.4082, 0.6026, 0.7942], ["Si", 0.6614, 0.987, 0.5983], ["H", 0.9594, 0.7403, 0.223], ["H", 0.7419, 0.1044, 0.1933], ["H", 0.3293, 0.0271, 0.2129], ["H", 0.6222, 0.2217, 0.2351], ["H", 0.2823, 0.9868, 0.902], ["H", 0.9169, 0.8324, 0.9151], ["H", 0.5512, 0.4863, 0.8882], ["H", 0.4862, 0.107, 0.8622]]}, "structure_after_r2scan": {"lattice_angstrom": [[11.46, 0.0, 0.0], [-5.73, 9.924, 0.0], [0.0, 0.0, 28.623]], "sites_fractional": [["Mo", 0.132, 0.6416, 0.0656], ["Se", 0.7985, 0.3061, 0.0083], ["Se", 0.7993, 0.3109, 0.1232], ["Mo", 0.298, 0.9762, 0.0649], ["Se", 0.967, 0.6438, 0.0077], ["Se", 0.9641, 0.6419, 0.1229], ["Mo", 0.1315, 0.1433, 0.0646], ["Se", 0.7976, 0.8101, 0.0072], ["Se", 0.7994, 0.8101, 0.1236], ["Mo", 0.2979, 0.4764, 0.0655], ["Se", 0.9649, 0.1435, 0.0067], ["Se", 0.966, 0.1431, 0.1235], ["Mo", 0.4644, 0.8088, 0.0655], ["Se", 0.1322, 0.4761, 0.0068], ["Se", 0.1321, 0.4761, 0.1241], ["Mo", 0.4644, 0.3087, 0.0653], ["Se", 0.1314, 0.9764, 0.0065], ["Se", 0.131, 0.9769, 0.122], ["Mo", 0.6315, 0.6439, 0.0655], ["Se", 0.2987, 0.3103, 0.007], ["Se", 0.2977, 0.3089, 0.1234], ["Mo", 0.7991, 0.9767, 0.0653], ["Se", 0.4645, 0.643, 0.0073], ["Se", 0.4644, 0.6424, 0.1238], ["Mo", 0.6307, 0.1419, 0.0656], ["Se", 0.2983, 0.8086, 0.0073], ["Se", 0.2974, 0.8096, 0.1236], ["Mo", 0.7979, 0.4758, 0.0651], ["Se", 0.4652, 0.1428, 0.007], ["Se", 0.4642, 0.1421, 0.1235], ["Mo", 0.9647, 0.8098, 0.065], ["Se", 0.6297, 0.4765, 0.0077], ["Se", 0.6315, 0.4762, 0.1234], ["Mo", 0.967, 0.3103, 0.0655], ["Se", 0.6312, 0.9756, 0.0073], ["Se", 0.6316, 0.9751, 0.1231], ["O", 0.8269, 0.0474, 0.5001], ["N", 0.4518, 0.7308, 0.631], ["Si", 0.8529, 0.1895, 0.264], ["O", 0.6287, 0.8246, 0.4778], ["Si", 0.1323, 0.4607, 0.2651], ["O", 0.8887, 0.7571, 0.8969], ["O", 0.3214, 0.9349, 0.7897], ["O", 0.3641, 0.6599, 0.5353], ["O", 0.5939, 0.6798, 0.5662], ["Si", 0.8756, 0.4875, 0.7963], ["O", 0.7408, 0.1472, 0.2217], ["N", 0.4738, 0.5701, 0.7023], ["O", 0.1039, 0.5775, 0.5143], ["Ba", 0.5631, 0.8847, 0.3192], ["Si", 0.8468, 0.2943, 0.5778], ["O", 0.5438, 0.1052, 0.3472], ["Ba", 0.4575, 0.6465, 0.4332], ["N", 0.1678, 0.0568, 0.802], ["O", 0.9986, 0.3115, 0.2521], ["Si", 0.1265, 0.9186, 0.2477], ["Ba", 0.1071, 0.9403, 0.4923], ["Si", 0.1013, 0.3609, 0.6262], ["O", 0.7137, 0.1404, 0.5747], ["O", 0.5765, 0.2359, 0.2611], ["N", 0.3684, 0.3135, 0.6561], ["O", 0.9947, 0.483, 0.8298], ["N", 0.8372, 0.8452, 0.3344], ["Si", 0.2655, 0.9559, 0.5883], ["Si", 0.0591, 0.6735, 0.2951], ["Si", 0.2525, 0.298, 0.5129], ["Ba", 0.1494, 0.5158, 0.7501], ["N", 0.237, 0.428, 0.4906], ["O", 0.3455, 0.2677, 0.4774], ["N", 0.746, 0.1279, 0.7912], ["Si", 0.9606, 0.1899, 0.4999], ["O", 0.852, 0.0489, 0.2753], ["Si", 0.9055, 0.1762, 0.777], ["Si", 0.0176, 0.9753, 0.776], ["N", 0.3046, 0.8902, 0.6357], ["Si", 0.1532, 0.38, 0.4362], ["O", 0.3589, 0.6892, 0.3553], ["O", 0.0944, 0.8071, 0.8413], ["O", 0.1057, 0.6479, 0.3467], ["Si", 0.2087, 0.5323, 0.5298], ["O", 0.3154, 0.3724, 0.7466], ["N", 0.8356, 0.2643, 0.8797], ["Si", 0.3775, 0.3055, 0.4211], ["O", 0.1548, 0.453, 0.3218], ["Ba", 0.5577, 0.0313, 0.4927], ["O", 0.0259, 0.9252, 0.7232], ["N", 0.1992, 0.4325, 0.6721], ["O", 0.1257, 0.3981, 0.8906], ["N", 0.2225, 0.2951, 0.406], ["O", 0.6392, 0.576, 0.3187], ["O", 0.5671, 0.0943, 0.8572], ["Ba", 0.7916, 0.6775, 0.7241], ["O", 0.545, 0.8913, 0.5617], ["N", 0.1556, 0.5116, 0.4129], ["Si", 0.995, 0.3526, 0.8597], ["O", 0.8338, 0.8274, 0.5268], ["O", 0.3615, 0.0195, 0.543], ["Si", 0.9325, 0.7509, 0.842], ["O", 0.789, 0.6077, 0.3811], ["Si", 0.2232, 0.9565, 0.8244], ["Si", 0.5491, 0.2112, 0.3901], ["N", 0.631, 0.3444, 0.3506], ["O", 0.3244, 0.3085, 0.5626], ["O", 0.8006, 0.6976, 0.6097], ["O", 0.2497, 0.2417, 0.3146], ["Ba", 0.4065, 0.3847, 0.2555], ["O", 0.9313, 0.0504, 0.7698], ["Si", 0.3296, 0.4152, 0.6883], ["N", 0.994, 0.0874, 0.3548], ["N", 0.8293, 0.5909, 0.8265], ["O", 0.2593, 0.4796, 0.2368], ["O", 0.2612, 0.0486, 0.2252], ["O", 0.112, 0.2195, 0.6149], ["Si", 0.6413, 0.2377, 0.3124], ["Si", 0.7181, 0.2083, 0.8361], ["Si", 0.8499, 0.9443, 0.3865], ["N", 0.5832, 0.4931, 0.7767], ["Si", 0.4844, 0.7309, 0.5735], ["Si", 0.6323, 0.4894, 0.3673], ["O", 0.7157, 0.9555, 0.3837], ["O", 0.0501, 0.9908, 0.2713], ["Ba", 0.8025, 0.4616, 0.9119], ["Si", 0.1514, 0.2143, 0.3557], ["N", 0.9083, 0.6598, 0.2911], ["O", 0.0239, 0.2755, 0.8144], ["Ba", 0.286, 0.0517, 0.7121], ["N", 0.5129, 0.4516, 0.4073], ["O", 0.0873, 0.5758, 0.2593], ["O", 0.7778, 0.229, 0.3044], ["N", 0.9107, 0.5161, 0.7397], ["Si", 0.7607, 0.793, 0.5798], ["N", 0.891, 0.907, 0.4379], ["Si", 0.427, 0.8621, 0.6515], ["Ba", 0.5958, 0.4528, 0.592], ["O", 0.0929, 0.1723, 0.5139], ["Ba", 0.2703, 0.3096, 0.8466], ["N", 0.5702, 0.422, 0.8755], ["Ba", 0.9122, 0.459, 0.4511], ["O", 0.6698, 0.8252, 0.7041], ["Ba", 0.9148, 0.0447, 0.6753], ["Ba", 0.0209, 0.627, 0.6056], ["O", 0.995, 0.2628, 0.4483], ["Si", 0.2592, 0.2275, 0.6136], ["N", 0.7702, 0.9324, 0.6023], ["O", 0.9446, 0.2512, 0.7271], ["Si", 0.519, 0.729, 0.6862], ["Ba", 0.7542, 0.2799, 0.7072], ["O", 0.173, 0.8339, 0.2807], ["O", 0.9301, 0.292, 0.5294], ["N", 0.938, 0.3218, 0.6263], ["Si", 0.1993, 0.5797, 0.3595], ["O", 0.6372, 0.2273, 0.4346], ["O", 0.3007, 0.0362, 0.8741], ["O", 0.0255, 0.8179, 0.2072], ["O", 0.1749, 0.4586, 0.5798], ["O", 0.3938, 0.1778, 0.4016], ["O", 0.1163, 0.8465, 0.5683], ["O", 0.5841, 0.9987, 0.6454], ["Si", 0.9382, 0.9906, 0.3045], ["Si", 0.8117, 0.6837, 0.3278], ["O", 0.4287, 0.8068, 0.7063], ["O", 0.2366, 0.0763, 0.6115], ["Si", 0.7879, 0.8921, 0.4824], ["Si", 0.6492, 0.4586, 0.8227], ["Ba", 0.5183, 0.8782, 0.7954], ["N", 0.7123, 0.3473, 0.8124], ["Si", 0.4588, 0.5198, 0.7616], ["O", 0.7949, 0.4014, 0.5696], ["O", 0.9036, 0.8427, 0.806], ["O", 0.4116, 0.6019, 0.7949], ["Si", 0.6661, 0.9925, 0.5982], ["H", 0.9549, 0.7395, 0.224], ["H", 0.75, 0.1047, 0.194], ["H", 0.3351, 0.034, 0.2185], ["H", 0.6205, 0.2151, 0.236], ["H", 0.3151, 0.9838, 0.8973], ["H", 0.9429, 0.84, 0.9136], ["H", 0.5576, 0.4996, 0.887], ["H", 0.4953, 0.1152, 0.8597]]}, "definitions": "The barrier for holes is the channel's valence edge less the insulator's, and that for electrons is the insulator's conduction edge less the channel's. By our own rule, the glass's valence edge passes over one filled level for every 20 anions, which in oxides usually puts it 0.2 to 0.7 eV under the highest, and with nitrogen can put it further. Its conduction edge passes over up to as many empty levels that are spread over fewer than ten atoms.", "run_times": ["r²SCAN and HSE06 on the channel in our DFT code, 2 runs (3 to 12 atoms): 10 to 58 s each on 16 vCPUs (AMD EPYC).", "melt, quench and vibrations of the glass with PET-MAD, 6 runs (114 atoms): 2,363 to 2,524 s each on 4 vCPUs (AMD EPYC).", "r²SCAN relaxation of the glass in our DFT code, 6 runs (114 atoms): 222 to 1,171 s each on 16 vCPUs (AMD EPYC, Intel Xeon).", "levels of the glass in our DFT code, once with HSE06 and twice with dielectric-dependent PBE0, 6 runs (114 atoms): 201 to 452 s each on 16 vCPUs (AMD EPYC).", "melt and quench of the film with PET-MAD, 16 runs (143 atoms): 2,017 to 3,082 s each on 4 vCPUs (AMD EPYC).", "relaxation of the sheet on the film with PET-MAD and D3, 16 runs (179 atoms): 481 to 896 s each on 4 vCPUs (AMD EPYC).", "r²SCAN+rVV10 relaxation of the stack in our DFT code, 16 runs (179 atoms): 82 to 290 s each on 16 vCPUs (AMD EPYC, Intel Xeon)."]}